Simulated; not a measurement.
{"formula": "C18H19N", "space_group": "C2", "property": "electric field gradients and quadrupole couplings", "method": {"name": "r²SCAN+rVV10", "program": "dft", "known_error": "In our tests on 74 crystals, 83 quadrupole couplings of various elements lay typically 10% from the measured ones, and within 25% four times in five, though small ones can be far off."}, "notes": ["The gradients are for atoms at rest. Vzz is the tensor's principal value of largest size. A coupling is the size of eQVzz/h, for the isotope's tabulated quadrupole moment Q (Stone, IAEA, INDC(NDS)-0833, 2021). A site's number counts its element's sites in the structure's order.", "Our tests had no ²H, and no ¹⁴N in a molecule. Where water or a CH₃, NH₃ or NH₄ group turns, a measured coupling is an average, and can be far smaller.", "The remaining notes are on the crystal's structure and ground state.", "In a crystal of molecules, the gap in r²SCAN+rVV10 was typically 35 to 45% narrower than by G₀W₀ in our tests."], "caution": "Some of these results are doubtful; see the notes after them.", "values": {"sites": {"C1": {"Vzz_1e21_V_per_m2": 0.38, "asymmetry": 0.56}, "C2": {"Vzz_1e21_V_per_m2": 0.47, "asymmetry": 0.25}, "C3": {"Vzz_1e21_V_per_m2": 0.46, "asymmetry": 0.45}, "C4": {"Vzz_1e21_V_per_m2": 0.6, "asymmetry": 0.36}, "C5": {"Vzz_1e21_V_per_m2": -0.32, "asymmetry": 0.92}, "C6": {"Vzz_1e21_V_per_m2": 3.45, "asymmetry": 0.24}, "C7": {"Vzz_1e21_V_per_m2": 2.37, "asymmetry": 0.25}, "C8": {"Vzz_1e21_V_per_m2": 2.96, "asymmetry": 0.14}, "C9": {"Vzz_1e21_V_per_m2": 2.9, "asymmetry": 0.09}, "C10": {"Vzz_1e21_V_per_m2": 3.0, "asymmetry": 0.16}, "C11": {"Vzz_1e21_V_per_m2": 2.83, "asymmetry": 0.23}, "C12": {"Vzz_1e21_V_per_m2": -0.39, "asymmetry": 0.31}, "C13": {"Vzz_1e21_V_per_m2": 2.48, "asymmetry": 0.48}, "C14": {"Vzz_1e21_V_per_m2": 2.67, "asymmetry": 0.41}, "C15": {"Vzz_1e21_V_per_m2": -0.99, "asymmetry": 0.53}, "C16": {"Vzz_1e21_V_per_m2": 3.06, "asymmetry": 0.14}, "C17": {"Vzz_1e21_V_per_m2": 3.14, "asymmetry": 0.11}, "C18": {"Vzz_1e21_V_per_m2": 2.78, "asymmetry": 0.54}, "H1": {"Vzz_1e21_V_per_m2": 2.82, "asymmetry": 0.03, "isotope": "2H", "quadrupole_coupling_size_MHz": 0.195, "highest_NQR_line_MHz": 0.148}, "H2": {"Vzz_1e21_V_per_m2": 2.82, "asymmetry": 0.03, "isotope": "2H", "quadrupole_coupling_size_MHz": 0.195, "highest_NQR_line_MHz": 0.148}, "H3": {"Vzz_1e21_V_per_m2": 2.78, "asymmetry": 0.02, "isotope": "2H", "quadrupole_coupling_size_MHz": 0.192, "highest_NQR_line_MHz": 0.145}, "H4": {"Vzz_1e21_V_per_m2": 2.71, "asymmetry": 0.01, "isotope": "2H", "quadrupole_coupling_size_MHz": 0.187, "highest_NQR_line_MHz": 0.141}, "H5": {"Vzz_1e21_V_per_m2": 2.78, "asymmetry": 0.02, "isotope": "2H", "quadrupole_coupling_size_MHz": 0.192, "highest_NQR_line_MHz": 0.145}, "H6": {"Vzz_1e21_V_per_m2": 2.79, "asymmetry": 0.03, "isotope": "2H", "quadrupole_coupling_size_MHz": 0.193, "highest_NQR_line_MHz": 0.146}, "H7": {"Vzz_1e21_V_per_m2": 2.74, "asymmetry": 0.02, "isotope": "2H", "quadrupole_coupling_size_MHz": 0.189, "highest_NQR_line_MHz": 0.143}, "H8": {"Vzz_1e21_V_per_m2": 2.87, "asymmetry": 0.07, "isotope": "2H", "quadrupole_coupling_size_MHz": 0.199, "highest_NQR_line_MHz": 0.152}, "H9": {"Vzz_1e21_V_per_m2": 2.73, "asymmetry": 0.02, "isotope": "2H", "quadrupole_coupling_size_MHz": 0.189, "highest_NQR_line_MHz": 0.143}, "H10": {"Vzz_1e21_V_per_m2": 2.89, "asymmetry": 0.06, "isotope": "2H", "quadrupole_coupling_size_MHz": 0.199, "highest_NQR_line_MHz": 0.153}, "H11": {"Vzz_1e21_V_per_m2": 2.83, "asymmetry": 0.03, "isotope": "2H", "quadrupole_coupling_size_MHz": 0.195, "highest_NQR_line_MHz": 0.148}, "H12": {"Vzz_1e21_V_per_m2": 2.89, "asymmetry": 0.07, "isotope": "2H", "quadrupole_coupling_size_MHz": 0.2, "highest_NQR_line_MHz": 0.154}, "H13": {"Vzz_1e21_V_per_m2": 2.89, "asymmetry": 0.06, "isotope": "2H", "quadrupole_coupling_size_MHz": 0.2, "highest_NQR_line_MHz": 0.153}, "H14": {"Vzz_1e21_V_per_m2": 2.73, "asymmetry": 0.02, "isotope": "2H", "quadrupole_coupling_size_MHz": 0.189, "highest_NQR_line_MHz": 0.142}, "H15": {"Vzz_1e21_V_per_m2": 2.9, "asymmetry": 0.02, "isotope": "2H", "quadrupole_coupling_size_MHz": 0.2, "highest_NQR_line_MHz": 0.151}, "H16": {"Vzz_1e21_V_per_m2": 2.91, "asymmetry": 0.06, "isotope": "2H", "quadrupole_coupling_size_MHz": 0.201, "highest_NQR_line_MHz": 0.154}, "H17": {"Vzz_1e21_V_per_m2": 2.86, "asymmetry": 0.03, "isotope": "2H", "quadrupole_coupling_size_MHz": 0.198, "highest_NQR_line_MHz": 0.15}, "H18": {"Vzz_1e21_V_per_m2": 2.76, "asymmetry": 0.07, "isotope": "2H", "quadrupole_coupling_size_MHz": 0.191, "highest_NQR_line_MHz": 0.147}, "H19": {"Vzz_1e21_V_per_m2": 2.65, "asymmetry": 0.02, "isotope": "2H", "quadrupole_coupling_size_MHz": 0.183, "highest_NQR_line_MHz": 0.138}, "N": {"Vzz_1e21_V_per_m2": -9.66, "asymmetry": 0.23, "Vzz_axis": "at 58° to its shortest bond (to C)", "isotope": "14N", "quadrupole_coupling_size_MHz": 4.77, "highest_NQR_line_MHz": 3.85}}}, "structure": {"cell": {"a": 17.41, "b": 6.177, "c": 12.384, "beta": 93.88}, "sites": [["C", "4c", 0.0031, -0.0082, 0.3189], ["C", "4c", 0.0652, 0.922, 0.1482], ["C", "4c", 0.0724, 0.0436, 0.2555], ["C", "4c", 0.0835, 0.4194, 0.3406], ["C", "4c", 0.0948, 0.2857, 0.239], ["C", "4c", 0.1202, 0.3095, 0.4398], ["C", "4c", 0.1216, 0.3979, 0.5427], ["C", "4c", 0.1309, 0.6393, 0.8756], ["C", "4c", 0.1327, 0.5726, 0.7685], ["C", "4c", 0.1543, 0.5, 0.9597], ["C", "4c", 0.1542, 0.1063, 0.4265], ["C", "4c", 0.155, 0.0205, 0.3139], ["C", "4c", 0.1561, 0.283, 0.6308], ["C", "4c", 0.1571, 0.3639, 0.7434], ["C", "4c", 0.18, 0.2118, 0.2423], ["C", "4c", 0.1804, 0.2938, 0.9354], ["C", "4c", 0.1817, 0.2263, 0.8288], ["C", "4c", 0.1864, 0.0032, 0.5184], ["H", "4c", 0.003, 0.8199, 0.3396], ["H", "4c", 0.0013, 0.083, 0.3941], ["H", "4c", 0.0157, 0.9833, 0.0982], ["H", "4c", 0.022, 0.4448, 0.3508], ["H", "4c", 0.05, 0.0262, 0.7302], ["H", "4c", 0.0555, 0.7494, 0.1615], ["H", "4c", 0.0695, 0.3653, 0.1661], ["H", "4c", 0.0955, 0.5551, 0.5541], ["H", "4c", 0.109, 0.5803, 0.3328], ["H", "4c", 0.1116, 0.8018, 0.8931], ["H", "4c", 0.116, 0.9387, 0.1019], ["H", "4c", 0.1166, 0.6873, 0.7049], ["H", "4c", 0.1532, 0.5523, 0.0431], ["H", "4c", 0.1849, 0.8655, 0.3097], ["H", "4c", 0.1979, 0.1566, 0.1646], ["H", "4c", 0.2002, 0.1844, 0.9997], ["H", "4c", 0.2015, 0.0655, 0.8098], ["H", "4c", 0.213, 0.8446, 0.5115], ["H", "4c", 0.2231, 0.3222, 0.2792], ["N", "4c", 0.1878, 0.0875, 0.6175]], "relaxed_in": "r²SCAN+rVV10", "starting_structure": "a measured one from the Crystallography Open Database"}, "ground_state": {"method": "r²SCAN+rVV10", "program": "dft", "energy_above_hull_meV_per_atom": 145, "magnetic_order": "none"}, "notes_on_the_results": {"notes": ["By Löwdin's projections, N's p orbital along the axis of Vzz holds 1.62 electrons, and the two across it 1.15 each on average. These counts move charge from anions to cations, so they compare only between sites with like neighbours, and to about 0.03 electron. In our tests such counts followed large changes of a gradient, but not always those of about 10%.", "Where the asymmetry is near 1, Vzz's sign and axis say little.", "The remaining notes are on the crystal's structure and ground state.", "Its volume ends 6% smaller than in the measured structure from which it began. The calculation leaves out thermal and zero-point expansion."]}, "run_times": {"this_property": ["r²SCAN+rVV10 single point with electric field gradients (76 atoms, 60 k-points): 30 s on 16 vCPUs (AMD EPYC).", "r²SCAN+rVV10 single point (76 atoms, 60 k-points): 52 s on 16 vCPUs (AMD EPYC).", "Together these used 22 vCPU-minutes."]}}